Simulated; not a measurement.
{"formula": "Ca2Ga3", "space_group": "Fdd2", "property": "Bader charges", "method": {"name": "r²SCAN, with Bader's analysis of the density", "program": "our DFT code", "known_error": "In our tests on over 100 crystals, our DFT code's and VASP's mean charges of an element differed by 0.01 e in the median, and by about 0.3 e at most, in perchlorates, where our DFT code's match a calculation with all the electrons."}, "notes": ["Sites are numbered by element in the order of the structure's list, and are given only where an element's atoms differ by 0.05 e or more.", "A Bader charge is not an oxidation state: in a salt it's usually smaller, and in an alloy it also counts how the atoms share the space.", "Our own script averages the atoms' charges, and gives any maximum of the density on a bond between two like atoms of a non-metal or metalloid to those atoms.", "Electrons between the atoms, as in an electride, count as an atom's unless the density has a maximum there."], "structure": {"cell": {"a": 10.069, "b": 15.081, "c": 6.004}, "sites": [["Ca", "16b", 0.0804, 0.1979, 0], ["Ga", "8a", 0, 0, 0.2116], ["Ga", "16b", 0.0751, 0.1238, 0.5115]], "relaxed_in": "r²SCAN", "starting_structure": "a calculated one from the Alexandria database"}, "values": {"mean_charges_e": {"Ca": 1.33, "Ga": -0.89}, "charges_of_unlike_sites_e": {"Ga1": -0.82, "Ga2": -0.92}, "mean_basin_volumes_Å3": {"Ca": 15.1, "Ga": 27.9}}, "ground_state": {"method": "r²SCAN", "program": "our DFT code", "energy_above_hull_meV_per_atom": 55, "magnetic_order": "none"}, "run_times": {"this_property": ["Our DFT code, r²SCAN single point with Bader charges (10 atoms, 384 k-points): 44 s on 4 vCPUs (AMD EPYC)."]}}